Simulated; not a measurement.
{"series": "Crystals in Pmmn with 2 Sn and 2+4 X in the primitive cell: Hall coefficients", "what_changes": "the element X, and at times its site or the structure's type", "about": "These values are gathered from the members' own records, and the series may have further members that aren't given here. A pair of members is compared in the methods that have both. The methods disagree on it if two put it in opposite orders, each by more than any stated margin, and it's otherwise too close to tell if one is within that margin. Signs are counted likewise. A percentage is null where the mean size is within the margin. Agreement between methods doesn't show that they're right.", "quantities": [{"quantity": "the mean weak-field Hall coefficient at 295 K, for equal mean free paths, in 1e-10 m³/C", "methods_and_checks": ["Plane-wave PAW DFT, on perfect crystals at zero pressure, some of which may really be disordered, or stable only at another pressure or temperature. The main method is r²SCAN. Every method takes the main one's 0 K lattice. The transport is semiclassical, and the scattering isn't calculated: all states are assumed to have equal paths. The mean is a third of the Hall tensor's trace, and is negative for electrons. Our Hall coefficients missed their lab check, which was fixed beforehand for equal paths. In 15 nonmagnetic compounds at room temperature, two of them silicides and none an aluminide, the main method's differed from the measured ones by a median 59%, with one sign wrong, and 5 of 14 elements' signs were wrong too. For equal times the compounds' differed by 57%, with no sign wrong. With the phonons' own scattering they differed by 39%, with no sign wrong, in the 14 that gave a value. Most of the measurements are of films or were read off figures, and three doubtful ones were left out. Other studies of three of our worst misses, which we looked for only afterwards, differ from those used by up to tenfold and lie nearer to ours, so these figures may overstate our errors up to twofold."], "members": [{"member": "Ni3Sn (Pmmn)", "note": "In HSE06 the program warned of a possible lower state, with a gap or unpaired spins, though true metals can get that warning too. None was searched for. The mean Hall coefficient's sign depends on the scattering: r²SCAN's for equal paths is the opposite of that for equal times and the phonons' own scattering in r²SCAN, and so may be wrong. In r²SCAN its bands' parts of the mean Hall coefficient for equal paths nearly cancel, so unequal scattering could change even its sign.", "r²SCAN": -0.465, "PBEsol": -0.469, "LAK": -0.473, "HSE06": -0.346, "r²SCAN with spin–orbit coupling": -0.438}, {"member": "Cu3Sn (Pmmn)", "note": "In HSE06 the program warned of a possible lower state, with a gap or unpaired spins, though true metals can get that warning too. None was searched for.", "r²SCAN": 1.27, "PBEsol": 1.29, "LAK": 1.19, "HSE06": 1.24, "r²SCAN with spin–orbit coupling": 1.27}], "agreement": {"margin": 0.05, "all methods": {"on_each_member's_sign": {"agree": 2, "disagree": 0}, "on_each_pair's_order": {"agree": 1, "disagree": 0}}, "PBEsol against r²SCAN": {"on_each_member's_sign": {"agree": 2, "disagree": 0}, "on_each_pair's_order": {"agree": 1, "disagree": 0}, "mean_difference": 0.008, "mean_absolute_difference_as_percent_of_the_mean_size": 1.4, "mean_absolute_difference_in_changes_between_members_as_percent_of_their_mean_size": 1.4}, "LAK against r²SCAN": {"on_each_member's_sign": {"agree": 2, "disagree": 0}, "on_each_pair's_order": {"agree": 1, "disagree": 0}, "mean_difference": -0.044, "mean_absolute_difference_as_percent_of_the_mean_size": 5.1, "mean_absolute_difference_in_changes_between_members_as_percent_of_their_mean_size": 4.1}, "HSE06 against r²SCAN": {"on_each_member's_sign": {"agree": 2, "disagree": 0}, "on_each_pair's_order": {"agree": 1, "disagree": 0}, "mean_difference": 0.0445, "mean_absolute_difference_as_percent_of_the_mean_size": 8.6, "mean_absolute_difference_in_changes_between_members_as_percent_of_their_mean_size": 8.6}, "r²SCAN with spin–orbit coupling against r²SCAN": {"on_each_member's_sign": {"agree": 2, "disagree": 0}, "on_each_pair's_order": {"agree": 1, "disagree": 0}, "mean_difference": 0.0135, "mean_absolute_difference_as_percent_of_the_mean_size": 1.6, "mean_absolute_difference_in_changes_between_members_as_percent_of_their_mean_size": 1.6}}}, {"quantity": "the mean weak-field Hall coefficient at 295 K, for equal relaxation times, in 1e-10 m³/C", "methods_and_checks": ["Plane-wave PAW DFT, on perfect crystals at zero pressure, some of which may really be disordered, or stable only at another pressure or temperature. The main method is r²SCAN. Every method takes the main one's 0 K lattice. The transport is semiclassical, and the scattering isn't calculated: all states are assumed to have equal times. The mean is a third of the Hall tensor's trace, and is negative for electrons. Our Hall coefficients missed their lab check, which was fixed beforehand for equal paths. In 15 nonmagnetic compounds at room temperature, two of them silicides and none an aluminide, the main method's differed from the measured ones by a median 59%, with one sign wrong, and 5 of 14 elements' signs were wrong too. For equal times the compounds' differed by 57%, with no sign wrong. With the phonons' own scattering they differed by 39%, with no sign wrong, in the 14 that gave a value. Most of the measurements are of films or were read off figures, and three doubtful ones were left out. Other studies of three of our worst misses, which we looked for only afterwards, differ from those used by up to tenfold and lie nearer to ours, so these figures may overstate our errors up to twofold."], "members": [{"member": "Ni3Sn (Pmmn)", "note": "In HSE06 the program warned of a possible lower state, with a gap or unpaired spins, though true metals can get that warning too. None was searched for. The mean Hall coefficient's sign depends on the scattering: r²SCAN's for equal paths is the opposite of that for equal times and the phonons' own scattering in r²SCAN, and so may be wrong. In r²SCAN its bands' parts of the mean Hall coefficient for equal paths nearly cancel, so unequal scattering could change even its sign.", "r²SCAN": 0.141, "PBEsol": 0.114, "LAK": 0.181, "HSE06": 0.12, "r²SCAN with spin–orbit coupling": 0.224}, {"member": "Cu3Sn (Pmmn)", "note": "In HSE06 the program warned of a possible lower state, with a gap or unpaired spins, though true metals can get that warning too. None was searched for.", "r²SCAN": 0.618, "PBEsol": 0.633, "LAK": 0.622, "HSE06": 0.777, "r²SCAN with spin–orbit coupling": 0.643}], "agreement": {"margin": 0.05, "all methods": {"on_each_member's_sign": {"agree": 2, "disagree": 0}, "on_each_pair's_order": {"agree": 1, "disagree": 0}}, "PBEsol against r²SCAN": {"on_each_member's_sign": {"agree": 2, "disagree": 0}, "on_each_pair's_order": {"agree": 1, "disagree": 0}, "mean_difference": -0.006, "mean_absolute_difference_as_percent_of_the_mean_size": 5.5, "mean_absolute_difference_in_changes_between_members_as_percent_of_their_mean_size": 8.8}, "LAK against r²SCAN": {"on_each_member's_sign": {"agree": 2, "disagree": 0}, "on_each_pair's_order": {"agree": 1, "disagree": 0}, "mean_difference": 0.022, "mean_absolute_difference_as_percent_of_the_mean_size": 5.8, "mean_absolute_difference_in_changes_between_members_as_percent_of_their_mean_size": 7.5}, "HSE06 against r²SCAN": {"on_each_member's_sign": {"agree": 2, "disagree": 0}, "on_each_pair's_order": {"agree": 1, "disagree": 0}, "mean_difference": 0.069, "mean_absolute_difference_as_percent_of_the_mean_size": 23.7, "mean_absolute_difference_in_changes_between_members_as_percent_of_their_mean_size": 37.7}, "r²SCAN with spin–orbit coupling against r²SCAN": {"on_each_member's_sign": {"agree": 2, "disagree": 0}, "on_each_pair's_order": {"agree": 1, "disagree": 0}, "mean_difference": 0.054, "mean_absolute_difference_as_percent_of_the_mean_size": 14.2, "mean_absolute_difference_in_changes_between_members_as_percent_of_their_mean_size": 12.2}}}, {"quantity": "the mean weak-field Hall coefficient at 295 K, for the phonons' own scattering, in 1e-10 m³/C", "methods_and_checks": ["Plane-wave PAW DFT, on perfect crystals at zero pressure, some of which may really be disordered, or stable only at another pressure or temperature. The main method is r²SCAN. The linearised Boltzmann equation was solved at 295 K, at each functional's own 0 K lattice and without spin–orbit coupling, with harmonic phonons and their couplings from density-functional perturbation theory. It leaves out thermal expansion, anharmonicity, defects and all other scattering. The mean is a third of the Hall tensor's trace, and is negative for electrons. Our Hall coefficients missed their lab check, which was fixed beforehand for equal paths. In 15 nonmagnetic compounds at room temperature, two of them silicides and none an aluminide, the main method's differed from the measured ones by a median 59%, with one sign wrong, and 5 of 14 elements' signs were wrong too. For equal times the compounds' differed by 57%, with no sign wrong. With the phonons' own scattering they differed by 39%, with no sign wrong, in the 14 that gave a value. Most of the measurements are of films or were read off figures, and three doubtful ones were left out. Other studies of three of our worst misses, which we looked for only afterwards, differ from those used by up to tenfold and lie nearer to ours, so these figures may overstate our errors up to twofold."], "members": [{"member": "Ni3Sn (Pmmn)", "note": "In HSE06 the program warned of a possible lower state, with a gap or unpaired spins, though true metals can get that warning too. None was searched for.", "r²SCAN": 0.148}, {"member": "Cu3Sn (Pmmn)", "note": "In HSE06 the program warned of a possible lower state, with a gap or unpaired spins, though true metals can get that warning too. None was searched for.", "r²SCAN": 0.65}]}, {"quantity": "the transverse magnetoresistance at 295 K, in 10 T and for a path of 10 nm, in %", "methods_and_checks": ["Plane-wave PAW DFT, on perfect crystals at zero pressure, some of which may really be disordered, or stable only at another pressure or temperature. The main method is r²SCAN. Every method takes the main one's 0 K lattice. The transport is semiclassical, and the scattering isn't calculated: all states are assumed to have equal paths. It's a mean over three axes at right angles, and has no lab check."], "members": [{"member": "Ni3Sn (Pmmn)", "note": "In HSE06 the program warned of a possible lower state, with a gap or unpaired spins, though true metals can get that warning too. None was searched for.", "r²SCAN": 1.2, "PBEsol": 1.2, "LAK": 1.2, "HSE06": 1.3, "r²SCAN with spin–orbit coupling": 1.4}, {"member": "Cu3Sn (Pmmn)", "note": "In HSE06 the program warned of a possible lower state, with a gap or unpaired spins, though true metals can get that warning too. None was searched for.", "r²SCAN": 2.5, "PBEsol": 2.5, "LAK": 2.5, "HSE06": 2.4, "r²SCAN with spin–orbit coupling": 2.8}], "agreement": {"margin": 0.01, "all methods": {"on_each_member's_sign": {"agree": 2, "disagree": 0}, "on_each_pair's_order": {"agree": 1, "disagree": 0}}, "PBEsol against r²SCAN": {"on_each_member's_sign": {"agree": 2, "disagree": 0}, "on_each_pair's_order": {"agree": 1, "disagree": 0}, "mean_difference": 0.0, "mean_absolute_difference_as_percent_of_the_mean_size": 0.0, "mean_absolute_difference_in_changes_between_members_as_percent_of_their_mean_size": 0.0}, "LAK against r²SCAN": {"on_each_member's_sign": {"agree": 2, "disagree": 0}, "on_each_pair's_order": {"agree": 1, "disagree": 0}, "mean_difference": 0.0, "mean_absolute_difference_as_percent_of_the_mean_size": 0.0, "mean_absolute_difference_in_changes_between_members_as_percent_of_their_mean_size": 0.0}, "HSE06 against r²SCAN": {"on_each_member's_sign": {"agree": 2, "disagree": 0}, "on_each_pair's_order": {"agree": 1, "disagree": 0}, "mean_difference": 0.0, "mean_absolute_difference_as_percent_of_the_mean_size": 5.4, "mean_absolute_difference_in_changes_between_members_as_percent_of_their_mean_size": 15.4}, "r²SCAN with spin–orbit coupling against r²SCAN": {"on_each_member's_sign": {"agree": 2, "disagree": 0}, "on_each_pair's_order": {"agree": 1, "disagree": 0}, "mean_difference": 0.25, "mean_absolute_difference_as_percent_of_the_mean_size": 13.5, "mean_absolute_difference_in_changes_between_members_as_percent_of_their_mean_size": 7.7}}}]}